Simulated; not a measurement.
{"formula": "Ca2TiMoO6", "space_group": "P2_1/c", "property": "electric field gradients and quadrupole couplings", "method": {"name": "r²SCAN+U (U = 1.4 eV on Ti and 2.7 eV on Mo)", "program": "dft", "known_error": "In our tests on 74 crystals, none a known magnet or with a U, 83 quadrupole couplings lay typically 10% from the measured ones, but small ones can be far off, and in four salts with nearly degenerate d orbitals Fe's Mössbauer splittings were mostly 1.6 to 3 times too large."}, "notes": ["The gradients are for atoms at rest. Vzz is the tensor's principal value of largest size. A coupling is the size of eQVzz/h, for the isotope's tabulated quadrupole moment Q (Stone, IAEA, INDC(NDS)-0833, 2021). A site's number counts its element's sites in the structure's order.", "The remaining notes are on the crystal's structure and ground state.", "The gap in r²SCAN+U may be too narrow, but a U on Mo or W can also open a gap in a crystal that is really a metal.", "r²SCAN+U can choose the wrong magnetic order, or give one to a crystal that really has none."], "caution": "Some of these results are doubtful; see the notes after them.", "structure": {"cell": {"a": 5.43, "b": 5.557, "c": 9.441, "beta": 125.55}, "sites": [["Ca", "4e", 0.2624, 0.048, 0.7489], ["Ti", "2a", 0, 0, 0], ["Mo", "2d", 0.5, 0, 0.5], ["O", "4e", 0.1597, 0.0254, 0.2476], ["O", "4e", 0.2448, 0.7167, 0.0489], ["O", "4e", 0.3388, 0.2065, 0.0454]], "relaxed_in": "r²SCAN+U (U = 1.4 eV on Ti and 2.7 eV on Mo)", "starting_structure": "a guess, made by putting other elements into a known structure and scaling its cell"}, "values": {"sites": {"Ca": {"Vzz_1e21_V_per_m2": -2.0, "asymmetry": 0.23, "isotope": "43Ca", "quadrupole_coupling_size_MHz": 1.97, "highest_NQR_line_MHz": 0.42}, "Ti": {"Vzz_1e21_V_per_m2": -3.14, "asymmetry": 0.41, "Vzz_axis": "towards a neighbouring O", "isotope": "49Ti", "quadrupole_coupling_size_MHz": 18.7, "highest_NQR_line_MHz": 3.95}, "Mo": {"Vzz_1e21_V_per_m2": -10.7, "asymmetry": 0.16, "isotope": "95Mo", "quadrupole_coupling_size_MHz": 5.68, "highest_NQR_line_MHz": 1.7}, "O1": {"Vzz_1e21_V_per_m2": 2.98, "asymmetry": 0.58, "isotope": "17O", "quadrupole_coupling_size_MHz": 1.84, "highest_NQR_line_MHz": 0.523}, "O2": {"Vzz_1e21_V_per_m2": 3.62, "asymmetry": 0.48, "isotope": "17O", "quadrupole_coupling_size_MHz": 2.24, "highest_NQR_line_MHz": 0.645}, "O3": {"Vzz_1e21_V_per_m2": 3.31, "asymmetry": 0.85, "isotope": "17O", "quadrupole_coupling_size_MHz": 2.05, "highest_NQR_line_MHz": 0.556}}}, "ground_state": {"method": "r²SCAN+U", "program": "dft", "energy_above_hull_meV_per_atom": 4, "magnetic_order": "antiferromagnetic"}, "notes_on_the_results": {"notes": ["The gradients are those of the magnetic state, whose order, uneven filling of the orbitals or slight distortion can give a site a gradient or an asymmetry that the structure's symmetry forbids. Where it makes a site's atoms differ, the largest is given. Vzz runs from −10.7 to −10.2 at Mo. An NQR line leaves out the hyperfine field of that order, which would split it.", "Where the asymmetry is near 1, Vzz's sign and axis say little.", "The remaining notes are on the crystal's structure and ground state.", "The electrons with a U may settle in several states, and this is the lowest that a search found in this cell."]}, "run_times": {"this_property": ["r²SCAN+U single point with electric field gradients (40 atoms, 96 k-points, spin-polarised): 2.4 min on 16 vCPUs (Intel Xeon)."]}}